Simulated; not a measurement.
{"formula": "CsSbS6", "space_group": "P2_1/c", "property": "relaxed structure and formation energy", "method": {"name": "r²SCAN+rVV10", "program": "dft", "known_error": "On compounds with a large volume per atom in our tests, it missed measured formation enthalpies by 0.06 eV per atom and volumes by 1.7% on average. Its competing phases and elements may have used any of our builds. Put on one zero, their energies agreed within 0.13 meV per atom in nine of ten, but about one magnetic run in fifty ended in another state."}, "notes": ["A learned potential took the relaxation's first steps, and DFT finished it. No distortion of lower symmetry was looked for, except any that an order of spins or orbitals brings, so the crystal may be unstable against one.", "The values with spin–orbit coupling rest on a further run, with no atom moved. All the others leave it out.", "The hull is built from a list of measured and predicted phases of these elements, in the same method. Most of those were relaxed by a learned potential and then loosely by DFT, which in a few left the potential's cell as it was.", "A label such as S1 counts that element's sites, in the structure's order.", "The formation energy is relative to bcc Cs, rhombohedral Sb and orthorhombic S₈.", "Our list of phases has no other structure of this formula, so none was compared.", "The gap in r²SCAN+rVV10 is typically 20 to 30% too narrow, by our tests."], "values": {"formation_energy_eV_per_atom": -0.462, "energy_above_hull_meV_per_atom": 0, "cohesive_energy_eV_per_atom": 3.22, "band_gap_eV": 1.8, "gap_is_direct": false, "least_direct_gap_eV": 1.86, "density_g_per_cm3": 3.25, "volume_Å3_per_atom": 28.54, "magnetic_order": "none", "formation_energy_with_spin_orbit_eV_per_atom": -0.46, "band_gap_with_spin_orbit_eV": 1.79, "least_direct_gap_with_spin_orbit_eV": 1.85, "dimensions_of_bonding": 3, "is_polar": false, "nearest_neighbours_Å": {"S–S": 2.05, "Sb–S": 2.4, "Cs–S": 3.56}, "neighbours": {"Cs": "12 S at 3.56 to 4.31 Å [2 more S at 4.58 to 4.62 Å]", "Sb": "4 S at 2.40 to 2.74 Å [SbS₄, all to one side, with angles of 78 to 162°]", "S1 and S4": "2 S at 2.05 to 2.07 Å (106° apart) and 2 Cs at 3.66 to 4.09 Å", "S2": "1 S at 2.06 Å, 1 Sb at 2.54 Å (S–S–Sb 97°) and 1 Cs at 3.62 Å", "S3": "2 S at 2.06 and 2.07 Å (110° apart) and 2 Cs at 3.68 and 4.31 Å", "S5": "1 S at 2.05 Å, 1 Sb at 2.74 Å (S–S–Sb 101°) and 3 Cs (2 at 3.67 and 1 at 3.79 Å)", "S6": "2 Sb at 2.40 and 2.64 Å (95° apart) and 2 Cs at 3.56 and 3.63 Å"}, "shortest_distances_of_other_pairs_Å": {"Sb–Sb": 3.73}, "lowest_mixture_of_other_formulas": [{"formula": "CsSb2S4", "space_group": "P-1", "share_of_atoms": 0.438, "formation_energy_eV_per_atom": -0.652, "structure_is_from": "the Materials Project"}, {"formula": "S", "share_of_atoms": 0.312}, {"formula": "CsS3", "space_group": "P-1", "share_of_atoms": 0.25, "formation_energy_eV_per_atom": -0.687, "structure_is_from": "the Materials Project"}], "energy_above_that_mixture_meV_per_atom": -5}, "measured": ["Measured: band gap 2.25 eV (experimental gap quoted from McCarthy and Kanatzidis).", "Measured: optical gap 2.25 eV (at an unstated temperature)."], "structure": {"cell": {"a": 5.891, "b": 14.326, "c": 11.452, "beta": 109.07}, "sites": [["Cs", "4e", 0.2333, 0.0899, 0.3132], ["Sb", "4e", 0.4144, 0.0964, 0.8847], ["S", "4e", 0.0832, 0.1906, 0.572], ["S", "4e", 0.16, 0.615, 0.6191], ["S", "4e", 0.2268, 0.7269, 0.7381], ["S", "4e", 0.2576, 0.681, 0.9145], ["S", "4e", 0.2465, 0.0654, 0.6348], ["S", "4e", 0.3796, 0.5706, 0.3756]], "relaxed_in": "r²SCAN+rVV10", "before_relaxation": {"source": "a calculated one from the Materials Project", "space_group": "P2_1/c", "cell": {"a": 6.038, "b": 14.783, "c": 11.494, "beta": 108.21}, "sites": [["Cs", "4e", 0.2157, 0.0855, 0.3109], ["Sb", "4e", 0.4143, 0.0944, 0.8861], ["S", "4e", 0.087, 0.1882, 0.577], ["S", "4e", 0.1718, 0.6175, 0.6187], ["S", "4e", 0.2307, 0.7236, 0.7392], ["S", "4e", 0.2459, 0.6776, 0.9114], ["S", "4e", 0.2506, 0.0682, 0.6376], ["S", "4e", 0.3876, 0.5679, 0.3748]]}}, "notes_on_the_results": {"notes": ["Through its 4 S, Sb shares an edge with 1 Sb. That count leaves out Cs.", "The relaxed crystal is itself among the listed phases, one from the Materials Project, and the Materials Project or the COD lists a sample in its space group.", "No moments survive from a start with parallel spins.", "The band gap is indirect, from the zone-boundary point k = (0.5, 0, 0) to a point near k = (0.5, 0.03, −0.43). At their nearest, the two edges' k-points lie 0.25 Å⁻¹ apart. The least direct gap lies at the zone-boundary point k = (0.5, 0, 0). Here k is in the reciprocal axes of the conventional cell."]}, "run_times": {"relaxation_and_ground_state": ["The learned potential PET-MAD, first guess at the structure, which DFT may not use (32 atoms): 18 s on 4 vCPUs (AMD EPYC).", "r²SCAN+rVV10 single point, 2 runs (32 atoms): 17 s (48 k-points) and 22 s (12 k-points, spin-polarised) on 16 vCPUs (AMD EPYC).", "r²SCAN+rVV10 single point (32 atoms, 8 k-points): 22 s on 4 vCPUs (AMD EPYC).", "r²SCAN+rVV10 relaxation (32 atoms, 12 k-points, 9 steps): 29 s on 16 vCPUs (AMD EPYC).", "r²SCAN+rVV10 single point with band energies, 3 runs (32 atoms, 12 k-points): from 23 s (bands at 34 k-points) to 27 s (bands at 49 k-points) on 16 vCPUs (AMD EPYC), summing to 75 s.", "r²SCAN+rVV10+SOC single point with band energies (32 atoms, 8 k-points, bands at 12 k-points): 34 s on 16 vCPUs (AMD EPYC).", "Together these used 50 vCPU-minutes."]}}